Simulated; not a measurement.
{"formula": "Pt2FeAl", "space_group": "Pmmn", "property": "plasma frequency and Fermi velocity", "method": {"name": "r²SCAN", "program": "The DFT code and BoltzTraP2 26.3.1", "known_error": "In our tests on 28 metals, its plasma frequencies missed the measured ones by 13% in the median and were mostly too high, most of all in the magnets Fe and FeSn, at 1.7 and 2.6 times the measured."}, "notes": ["BoltzTraP2 interpolated the bands from 300 irreducible k-points. The sums over the Fermi surface are at 300 K, without spin–orbit coupling. The plasma frequency is Drude's, unscreened. All electrons are taken to have one mean free path λ, which isn't calculated. Correlations that make electrons heavier are left out.", "These are the figures of the magnetic order that is given, and can change much with that order.", "The remaining notes are on the crystal's structure and ground state.", "r²SCAN puts the magnetic metals Cr, Fe and Co too low in energy beside many of their compounds, so one that has been made can seem unstable, most of all where that element is among its competing phases.", "r²SCAN can give a metal moments that are too large, or that the real one lacks, and can choose the wrong order."], "structure": {"origin_choice": 2, "cell": {"a": 4.503, "b": 5.54, "c": 4.564}, "sites": [["Pt", "4e", 0.25, 0.4999, 0.2179], ["Fe", "2a", 0.25, 0.25, 0.7186], ["Al", "2b", 0.25, 0.75, 0.7178]], "relaxed_in": "r²SCAN", "starting_structure": "a calculated one from the Alexandria database"}, "values": {"plasma_frequency_eV": 4.25, "rms_fermi_velocity_1e5_m_per_s": 5.0, "resistivity_times_mean_free_path_1e-16_ohm_m2": 15.6, "lowest_plasma_frequency_eV": 2.68, "highest_plasma_frequency_eV": 4.96, "resistivity_times_mean_free_path_along_best_axis_1e-16_ohm_m2": 11.9, "resistivity_times_mean_free_path_along_worst_axis_1e-16_ohm_m2": 29.7}, "ground_state": {"method": "r²SCAN", "program": "dft", "energy_above_hull_meV_per_atom": 41, "magnetic_order": "antiferromagnetic"}, "notes_on_the_results": {"notes": ["The plasma frequency is 4.96 eV along a, 4.72 along c and 2.68 along b, with a root mean square of 4.25. On their own k-mesh, these sums have 0.39 states per eV and atom at the Fermi level.", "The resistivity times λ is 11.9 × 10⁻¹⁶ Ω m² along a, 13.6 along c and 29.7 along b, with a harmonic mean of 15.6."]}, "run_times": {"this_property": ["r²SCAN single point with band energies, 3 runs (8 atoms, 784 k-points, spin-polarised): from 39 s (bands at 123 k-points) to 43 s (bands at 320 k-points) on 16 vCPUs (Intel Xeon), summing to 2.0 min.", "BoltzTraP2, band interpolation and Boltzmann transport, 2 runs (8 atoms, 12 bands): 10 s (123 irreducible k-points) and 13 s (300 irreducible k-points) on 4 vCPUs (AMD EPYC).", "Together these used 34 vCPU-minutes."]}}